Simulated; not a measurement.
{"formula": "Li2CdSnS4", "space_group": "Pmn2_1", "property": "point defect", "of": {"defect": "Cd vacancy"}, "method": {"name": "r²SCAN supercell at one k-point, searched from several starting structures in PBEsol, corrected for its size, and set against HSE06's band edges", "program": "VASP 6.6.1, with our DFT code for the band edges and the permittivity, and pydefect 0.10.1 for the correction"}, "notes": ["Charges from +4 to −2 were calculated, in a supercell of 48 atoms whose images lie 9.6 Å apart. There, at one mean-value k-point, away from Γ, VASP relaxed 49 defect structures with PBEsol, and then, with r²SCAN, the best at each charge that the defect held. A relaxation stops, often at its first step in the second functional, once it is predicted to gain under 4 meV more in the first or 8 meV in the second, and that gain is counted. One that runs out of steps may have up to 50 meV left. The size correction (after Kumagai and Oba) uses a static permittivity of 6.5 to 8.2 by axis.", "The band edges are HSE06's, by our DFT code, 3.1 eV apart. Aligned by the mean electrostatic potential, HSE06's valence-band top lies 0.41 eV below r²SCAN's, and its conduction-band bottom 0.18 eV above r²SCAN's, whose gap is 2.48 eV with the supercell's settings. These values leave out spin–orbit coupling, which narrows the ground state's gap by 0.02 eV. Unless it is said below, a deep level stays put while those edges move, so its depth changes by that edge's shift.", "Only the nearest neighbours are listed, so longer bonds may be left out.", "The remaining notes are on the crystal's structure and ground state.", "The gap in r²SCAN is typically 20 to 30% too narrow, by our tests."], "caution": "Some of these results are doubtful; see the notes after them.", "structure": {"cell": {"a": 8, "b": 6.988, "c": 6.536}, "sites": [["Li", "4b", 0.2482, 0.1684, 0], ["Cd", "2a", 0, 0.3419, 0.5], ["Sn", "2a", 0, 0.6698, 0.9977], ["S", "2a", 0, 0.3424, 0.1089], ["S", "2a", 0, 0.6847, 0.63], ["S", "4b", 0.2408, 0.8375, 0.1257]], "relaxed_in": "r²SCAN", "starting_structure": "a measured one from the Crystallography Open Database"}, "values": {"stable_charges": null, "transition_levels": null, "formation_energy_with_fermi_level_at_valence_band_top_eV": null, "formation_energy_with_fermi_level_in_mid_gap_eV": null}, "ground_state": {"method": "r²SCAN", "program": "our DFT code", "energy_above_hull_meV_per_atom": 0, "magnetic_order": "none"}, "notes_on_the_results": {"notes": ["The defect's levels aren't settled, since at a charge of +2 the whole cell rearranged. Started from the same rearrangement, the perfect supercell gains nothing that matters in PBEsol, so the rearrangement is the defect's own, and reaches too far for this cell.", "The study goes on without counting those runs of the defect, so none of the numbers below is settled. As the Fermi level rises through the gap, the defect's charge goes from +3 to +2, then 0, then −1, then −2. (+3/+2) lies 0.18 eV above the valence-band top and 2.89 eV below the conduction-band bottom. (+2/0) isn't settled: at a charge of +1, no state was found that holds its electron, but with a calculated band mass of 0.3 free-electron masses that would be bound too tightly for a hydrogen-like model. Whatever that state's energy, the charges +2 and 0 cross 0.82 eV above the valence-band top and 2.25 eV below the conduction-band bottom. The charge of 0 may not be stable at all, since the state at a charge of +1 may lie lower. (0/−1) lies 1.66 eV above the valence-band top and 1.41 eV below the conduction-band bottom. (−1/−2) lies 1.73 eV above the valence-band top and 1.33 eV below the conduction-band bottom: its hole traps itself on a single S (one with 2 Li and 1 Sn neighbours). That comes from the closed shell's own orbital, counted from the band edge, which avoids the self-interaction that spreads such a carrier. This level moves with that edge, so HSE06's shift is no part of its depth.", "At a charge of −2, its 4 nearest S (at first 2.55 Å away) move by under 0.05 Å on average. At a charge of 0, one S atom nearby moves 1.1 Å towards the site, and then has 1 S at 2.07 Å and 1 Sn at 2.52 Å, while one other S atom moves 1.0 Å towards the site. At a charge of +2, one S atom nearby moves 2.7 Å, into the empty site, and then has 2 S at 2.04 to 2.07 Å. At a charge of +3, with one unpaired electron and 79% of the atoms' spin on two S, one S atom nearby moves 2.8 Å, into the empty site, and then has 2 S at 2.06 Å. At a charge of −1 the defect has the trapped hole. 76% of its orbital is on one S. The S's bond to Sn, of 2.32 Å, lengthens by 0.13 Å, and its 2 bonds to Li, of 2.37 Å, lengthen by between 0.12 and 0.17 Å.", "Formation energy, not settled: 2.01 eV with the Fermi level in mid-gap (0.19 eV at the valence-band top and −0.73 eV at the conduction-band bottom), under the conditions of growth that favour the defect most, with a chemical potential, counted from the element at 0 K, of −1.79 eV for Cd, in equilibrium with elemental S and solid Li₄CdSn₂S₇ from OQMD. Under the conditions that favour it least, it costs 1.15 eV more. Where the energy is below zero, the defect would form until it had moved the Fermi level.", "At a charge of −1 the defect can capture an electron from the conduction-band bottom, which frees 1.33 eV. Its luminescence isn't settled, since its levels aren't, so these numbers are only for information. The atoms then move, by 3.0 amu^½ Å in mass-weighted distance, and give 0.47 eV to phonons, so the emission peaks at 0.86 eV. Of that relaxation, 0.13 eV is the correction for the cell's size, mostly for the ions' polarisation beyond it. The motion and its forces are only those within the cell. By the forces that set off that motion, the phonons' mean energy is 35 meV, and so the Huang–Rhys factor is 13. That makes the band 0.30 eV wide at half its height in the cold, and 0.40 eV at 300 K. The two states' parabolas cross 0.39 eV up, which is the classical barrier to capture without light. Any error in HSE06's gap passes into these energies.", "At a charge of +4, +3, +2, +1 and 0 at least one starting structure didn't settle, or rearranged the whole cell, and is left out. At a charge of 0 or above, the vacancy's holes can bond the anions around it in many ways. So further starting structures brought those anions together, or moved one towards the empty site. The most promising new structures, if any, were also relaxed in r²SCAN, and count where it finds them clearly lower. A still lower one isn't ruled out. That near the valence-band top, and at so high a charge, (+3/+2) may not lie in the gap at all, given the error of the correction for the cell's size.", "These further numbers aren't settled. Another state at a charge of +2 isn't counted, since the whole cell rearranged. A state at a charge of +1 isn't counted, since this method can't put a further, loosely held hole on the same footing as the trapped first one. If they are counted, then by r²SCAN's own states, at +4, +3, +2, +1, 0, −1 and −2, without the trapped one, (+2/0) lies 0.92 eV above the valence-band top, and the metastable (+2/+1) lies 1.25 eV above the valence-band top."], "on_the_method": {"known_error": "This sort of defect wasn't checked systematically, but donors' levels deeper than 0.1 eV were 0.4 eV from measured ones on average, and anion vacancies' 0.6 eV; formation energies were 0.5 eV off for Schottky and Frenkel pairs, nearly all in halides, and a like calculation of neutral oxygen vacancies was 0.8 eV off."}}, "run_times": {"this_property": ["Our DFT code, r²SCAN single point (16 atoms, 36 k-points): 12 s on 4 vCPUs (Intel Xeon 6975P-C).", "Our DFT code, HSE06 single point (16 atoms, 36 k-points): 82 s on 16 vCPUs (AMD EPYC).", "Our DFT code, r²SCAN single point with band energies (16 atoms, 54 k-points, bands at 4 k-points): 20 s on 4 vCPUs (AMD EPYC).", "Our DFT code, r²SCAN DFPT Γ-point phonons, permittivity and Born charges with their ground state (16 atoms, 48 k-points, further k-points of its own for the field's response): 93 s on 16 vCPUs (Intel Xeon).", "pydefect, finite-size charge corrections, 54 runs: 2 to 3 s each on 4 vCPUs (Intel Xeon), summing to 2.0 min.", "Its runs, timed or not, include those on the perfect crystal, and any on an element, but not those behind its hull of competing phases."]}}